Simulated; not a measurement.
{"formula": "Cs2LiTmBr6", "space_group": "Fm-3m", "property": "band gap", "method": {"name": "HSE06, without phonons or spin–orbit coupling", "program": "our DFT code"}, "notes": ["Real 4f levels can lie within the gap, and absorb light below it.", "The remaining notes are on the crystal's structure and ground state.", "Tm is calculated as trivalent, with its 4f electrons held in the core, so their moment and levels are left out. Its PAW file is pslibrary's, regenerated with an added f projector that was set by agreement with VASP.", "Tm's empty 4f level may really lie below the conduction band, and narrow the gap."], "values": {"band_gap_eV": 5.51, "gap_type": "direct", "valence_top_at": "Γ", "conduction_bottom_at": "Γ", "least_direct_gap_eV": 5.51}, "structure": {"cell": {"a": 10.894}, "sites": [["Cs", "8c", 0.25, 0.25, 0.25], ["Li", "4a", 0, 0, 0], ["Tm", "4b", 0.5, 0.5, 0.5], ["Br", "24e", 0.2492, 0, 0]], "relaxed_in": "r²SCAN+rVV10", "starting_structure": "a calculated one from the Open Quantum Materials Database"}, "ground_state": {"method": "r²SCAN+rVV10", "program": "our DFT code", "energy_above_hull_meV_per_atom": 0, "band_gap_eV": 4.79, "magnetic_order_without_4f_moments": "none"}, "notes_on_the_results": {"on_the_method": {"known_error": "In our tests on ten ionic halides to which it gave 4 to 6 eV, HSE06 was 1.1 to 2.6 eV narrower than the measured band gap."}}, "run_times": {"this_property": ["Our DFT code, HSE06 single point with band energies (10 atoms, 16 k-points, bands at 2 k-points): 25 s on 16 vCPUs (Intel Xeon)."]}}